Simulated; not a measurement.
{"material": "amorphous SiO₂/largely crystalline HfO₂ with an oxide layer of 50% Ce and 50% Gd, at 10.9×10¹⁴ cations/cm²", "family": "thinner and thicker dipole layers between amorphous silica and largely crystalline hafnia", "design": {"dopant": "Ce", "codopant": "Gd", "share": 50, "cations": 12}, "added_cations_1e14_per_cm2": {"Ce": 5.44, "Gd": 5.44}, "method": "Learned potentials made this structure. NEP89 quenched the two films, and PET-MAD relaxed them, and then, with every mass set to 25 u, melted the middle of the stack at 5000 K, held it at 3200 K for 4.5 ps, cooled it to 1400 K in 9 ps and then to 100 K, and relaxed it. r²SCAN in VASP at 420 eV (PAW, Γ point, dipole correction) then relaxed it for up to 12 steps, towards 0.12 eV/Å. Atoms tagged 0 stayed where the potentials put them, and those tagged 2 moved as one body. A threshold shift is the vacuum step of a blank, which is the same stack with a layer of HfO₂, less this stack's. The learned potential is poor for open 4f shells, so it melted Y in place of Gd, and only the DFT relaxation tells the two apart. There Gd is trivalent, with its 4f electrons held in the core, so their levels are left out of the gap. Our DFT code has no PAW file of Eu, Gd or Yb with 4f in the core, so VASP calculated these cells. The undoped ones are our DFT code's. The blank's layer has as many cations as this one. What HSE06 adds to the blank is taken from a blank with eight. No cell was tested for whether bonds still join the silica to the hafnia.", "check_against_measurements": "At this dose the method failed its check. With La, Al and Y, mean shifts from the blank were 0.37 V off, where predicting no shift gives 0.29, though the three came out in the measured order. From the stack with no layer, which wasn't the check's zero, they were 0.20 V off. The measured values were interpolated or scaled from other doses, and the other elements and quantities are unchecked at this one. No measured shift was compared for Ce. Measured with Gd alone, in other stacks: about −0.35 V from a cap of unknown dose, though +0.11 V without the gate's silicon overlayer (Caraveo-Frescas et al., Applied Physics Letters, 2012).", "limits": "There is no silicon channel, gate metal or fixed charge, and the layer was put at the interface by hand. The potentials have no explicit long-range electrostatics. PET-MAD's energies favour large dipoles more than r²SCAN's do, so it probably exaggerates differences between layers. The slab's free faces can set its gap. The melt's height is fixed by an assumed volume for each oxide, which the added thickness mostly repeats.", "note": "This is one small glass. Its step scatters from glass to glass by 0.6 to 1.2 V, depending on the layer, so only the mean of many is a prediction. A state's shares are of its weight inside VASP's PAW spheres, and another division would give other shares.", "zero_of_the_shifts": "The blank only adds HfO₂ to HfO₂, which should shift nothing, yet its vacuum step lies 0.41 ± 0.05 V from that of the stack with no layer, for an unknown cause. So the zero of these shifts is unsure by about that much, and those from the blank were mostly more negative than the measured ones.", "threshold_shift_of_all_cells_V": {"mean": -0.702, "standard_error": 0.07, "cells": 125, "mean_from_the_stack_with_no_layer": -0.285}, "r2SCAN": {"vacuum_step_hafnia_less_silica_eV": -1.704, "slab_gap_eV": 1.375, "highest_filled_state_shares": {"O": 0.84, "Si": 0.0, "Hf": 0.01, "Ce": 0.04, "Gd": 0.11}, "lowest_empty_state_shares": {"O": 0.01, "Si": 0.0, "Hf": 0.0, "Ce": 0.99, "Gd": 0.0}, "threshold_shift_V": -0.272, "largest_force_left_eV_per_angstrom": 0.141, "dopants": {"Ce": {"effective_coordination_number": 5.25, "oxygen_bond_angstrom": 2.235, "share_of_its_oxygens_on_Si": 0.46, "share_of_its_oxygens_on_Hf": 0.33}, "Gd": {"effective_coordination_number": 5.08, "oxygen_bond_angstrom": 2.279, "share_of_its_oxygens_on_Si": 0.32, "share_of_its_oxygens_on_Hf": 0.61}}, "Si_O_Si_bridges": 41, "oxygens_on_one_Si": 14, "O_O_bonds": 0}, "structure_from_the_learned_potentials": {"cell_angstrom": [10.5, 10.5, 31.0], "elements": "O O Si O Si O O O O O Si Si O O O O O O O Si O O Si O O O O O Si O O O O Si O Si O Si O O Si O O O Si O O O Si O Si Si Si Si Si O O O O O O O O O Si Si Si Si O Si O Si Hf O O O Hf Hf O O O O O O Hf Hf O O O O O O O O O O O O O O O Hf Hf O O Hf Hf O O Hf Hf O O O Hf O O Hf Hf Hf O Hf O O O O O Hf O O Hf Hf O Hf O O O O Hf Hf O O Hf Hf O O O Ce O O O Ce Gd Gd O O O Ce O Gd Ce Gd O O O O Ce O Gd O Gd O O O O O Ce", "tags": "000100110111100000111011001101010000010101100100101111111100111110000000112212212121222121111221222222112111122221221122112121122211211112121112111111111111111111111111111111111", "positions_angstrom": [[3.497, 2.172, 6.327], [4.709, 10.22, 8.654], [0.591, 2.062, 8.689], [7.424, 2.555, 9.396], [2.102, 1.363, 6.337], [1.678, 7.81, 5.229], [0.568, 2.025, 10.342], [1.578, 6.449, 12.548], [9.574, 1.588, 8.345], [8.789, 0.59, 10.578], [6.835, 3.996, 9.82], [8.248, 7.696, 13.659], [5.518, 3.956, 10.728], [1.025, 2.388, 5.672], [9.637, 4.157, 6.42], [4.038, 8.484, 5.881], [7.383, 0.137, 8.296], [5.687, 0.768, 6.487], [5.213, 7.628, 10.642], [4.16, 4.557, 11.398], [10.042, 6.457, 10.615], [10.448, 8.305, 8.962], [4.455, 1.03, 9.6], [8.71, 0.954, 17.514], [1.365, 6.654, 7.61], [8.922, 6.267, 8.04], [7.87, 7.878, 9.997], [2.422, 7.88, 9.865], [2.509, 8.99, 5.987], [9.761, 5.107, 12.816], [2.26, 10.498, 5.462], [5.438, 1.18, 10.902], [4.19, 7.248, 8.258], [8.236, 1.189, 9.164], [9.948, 6.637, 5.694], [6.011, 10.142, 7.628], [7.526, 5.428, 6.0], [3.883, 7.126, 9.822], [5.747, 3.474, 6.402], [6.185, 1.101, 13.574], [4.978, 2.168, 6.941], [9.79, 7.674, 13.003], [4.564, 5.26, 12.823], [4.911, 2.234, 8.584], [9.001, 5.64, 6.548], [6.439, 9.553, 11.786], [5.216, 6.1, 6.362], [1.629, 1.094, 7.885], [9.92, 1.408, 11.41], [0.963, 3.523, 8.049], [2.402, 3.629, 15.692], [9.27, 7.208, 9.379], [5.545, 0.327, 12.285], [8.554, 4.121, 12.288], [0.035, 6.42, 12.172], [3.592, 5.635, 10.326], [2.979, 0.919, 10.122], [3.118, 3.413, 11.734], [6.573, 4.87, 8.454], [2.074, 9.091, 7.54], [1.999, 8.66, 14.348], [7.965, 4.614, 10.841], [7.217, 7.253, 12.476], [6.379, 9.591, 20.128], [6.696, 8.079, 11.162], [6.244, 4.941, 6.848], [4.938, 7.596, 6.89], [1.471, 7.997, 8.535], [6.199, 8.6, 7.162], [1.042, 6.544, 6.01], [1.518, 5.007, 5.727], [0.704, 3.779, 6.446], [9.448, 3.683, 21.565], [4.873, 2.844, 21.468], [6.322, 6.555, 23.956], [9.822, 4.032, 23.766], [6.208, 4.428, 21.56], [8.071, 5.44, 24.248], [8.067, 9.319, 25.702], [4.723, 0.158, 22.112], [6.322, 4.03, 23.764], [7.74, 10.46, 22.12], [2.821, 6.554, 23.957], [7.045, 4.497, 19.691], [4.571, 5.44, 24.248], [1.07, 0.192, 24.234], [8.074, 6.88, 25.768], [0.823, 2.849, 21.704], [9.82, 1.311, 23.948], [1.36, 5.442, 22.224], [6.262, 6.557, 20.933], [7.658, 5.033, 17.005], [1.714, 8.078, 21.009], [4.569, 9.32, 25.706], [4.571, 6.879, 25.771], [4.341, 5.228, 22.18], [6.318, 9.283, 23.752], [4.569, 4.066, 25.717], [9.821, 6.557, 23.946], [4.569, 1.624, 25.762], [9.821, 9.286, 23.75], [6.322, 8.029, 25.338], [0.606, 1.264, 20.228], [9.999, 9.994, 19.756], [2.821, 9.28, 23.752], [8.936, 9.442, 18.085], [6.3, 1.183, 21.172], [1.179, 0.039, 21.932], [9.822, 5.139, 20.152], [1.07, 5.44, 24.247], [9.821, 8.028, 25.333], [1.072, 4.066, 25.719], [1.07, 1.623, 25.765], [8.212, 6.718, 14.937], [2.821, 8.029, 25.339], [2.82, 1.307, 23.946], [8.35, 7.805, 21.388], [5.345, 9.507, 18.4], [9.821, 2.773, 25.346], [6.32, 2.772, 25.344], [6.684, 2.463, 16.127], [3.086, 9.686, 21.35], [8.07, 4.066, 25.72], [4.449, 0.217, 16.972], [2.819, 4.03, 23.763], [9.399, 1.074, 14.967], [9.509, 2.408, 19.949], [4.569, 0.191, 24.232], [1.066, 6.879, 25.768], [6.32, 1.307, 23.95], [6.419, 8.456, 21.747], [2.831, 3.489, 21.629], [8.07, 1.624, 25.766], [2.842, 6.48, 21.434], [4.269, 8.053, 21.674], [8.299, 7.521, 18.506], [8.105, 5.193, 22.153], [1.069, 9.318, 25.704], [0.07, 1.636, 16.607], [8.07, 0.194, 24.233], [3.618, 10.007, 19.463], [2.699, 4.895, 20.122], [8.101, 6.267, 20.048], [2.821, 2.773, 25.342], [1.553, 0.538, 15.427], [3.99, 0.07, 12.792], [2.631, 3.477, 17.321], [5.614, 3.684, 14.494], [7.506, 4.058, 13.505], [9.79, 3.374, 17.365], [0.316, 5.913, 17.095], [3.279, 6.682, 14.048], [3.56, 1.697, 18.429], [2.401, 1.5, 11.994], [7.035, 9.438, 17.128], [0.339, 0.556, 12.42], [9.22, 2.655, 12.126], [7.395, 0.551, 15.472], [10.114, 9.363, 16.557], [0.872, 4.619, 18.536], [6.586, 6.786, 16.662], [10.196, 8.828, 21.597], [2.658, 1.856, 20.401], [8.19, 9.232, 14.18], [7.545, 2.731, 21.658], [0.855, 3.183, 15.377], [0.091, 9.673, 14.421], [4.564, 8.289, 14.967], [7.712, 2.958, 18.198], [3.56, 2.748, 14.92], [9.595, 4.971, 15.744], [5.944, 1.538, 19.182], [5.246, 5.47, 15.446], [1.207, 1.3, 18.287], [5.166, 7.613, 18.016], [2.46, 5.193, 15.212], [3.543, 10.123, 15.047]]}, "structure_after_r2SCAN": {"cell_angstrom": [10.5, 10.5, 31.0], "elements": "O O Si O Si O O O O O Si Si O O O O O O O Si O O Si O O O O O Si O O O O Si O Si O Si O O Si O O O Si O O O Si O Si Si Si Si Si O O O O O O O O O Si Si Si Si O Si O Si Hf O O O Hf Hf O O O O O O Hf Hf O O O O O O O O O O O O O O O Hf Hf O O Hf Hf O O Hf Hf O O O Hf O O Hf Hf Hf O Hf O O O O O Hf O O Hf Hf O Hf O O O O Hf Hf O O Hf Hf O O O Ce O O O Ce Gd Gd O O O Ce O Gd Ce Gd O O O O Ce O Gd O Gd O O O O O Ce", "tags": "000100110111100000111011001101010000010101100100101111111100111110000000112212212121222121111221222222112111122221221122112121122211211112121112111111111111111111111111111111111", "positions_angstrom": [[3.497, 2.172, 6.327], [4.709, 10.22, 8.654], [0.591, 2.062, 8.689], [7.432, 2.55, 9.379], [2.102, 1.363, 6.337], [1.678, 7.81, 5.229], [0.572, 2.005, 10.336], [1.616, 6.387, 12.41], [9.574, 1.588, 8.345], [8.787, 0.537, 10.554], [6.834, 3.975, 9.794], [8.24, 7.598, 13.508], [5.507, 3.89, 10.68], [1.025, 2.388, 5.672], [9.637, 4.157, 6.42], [4.038, 8.484, 5.881], [7.383, 0.137, 8.296], [5.687, 0.768, 6.487], [5.194, 7.649, 10.621], [4.142, 4.512, 11.292], [10.053, 6.367, 10.523], [10.448, 8.305, 8.962], [4.432, 1.032, 9.59], [8.678, 0.766, 17.234], [1.365, 6.654, 7.61], [8.922, 6.267, 8.04], [7.882, 7.858, 9.944], [2.417, 7.899, 9.87], [2.509, 8.99, 5.987], [9.828, 5.01, 12.735], [2.26, 10.498, 5.462], [5.491, 1.162, 10.835], [4.19, 7.248, 8.258], [8.236, 1.189, 9.164], [9.948, 6.637, 5.694], [6.011, 10.142, 7.628], [7.526, 5.428, 6.0], [3.87, 7.146, 9.806], [5.747, 3.474, 6.402], [6.218, 1.093, 13.438], [4.978, 2.168, 6.941], [9.787, 7.565, 12.866], [4.613, 5.133, 12.739], [4.911, 2.234, 8.584], [9.001, 5.64, 6.548], [6.518, 9.525, 11.709], [5.216, 6.1, 6.362], [1.629, 1.094, 7.885], [9.943, 1.333, 11.362], [0.963, 3.523, 8.049], [2.355, 3.365, 15.299], [9.281, 7.199, 9.342], [5.592, 0.272, 12.174], [8.591, 4.036, 12.235], [0.077, 6.324, 12.054], [3.612, 5.644, 10.278], [2.993, 0.926, 10.203], [3.033, 3.433, 11.574], [6.573, 4.87, 8.454], [2.074, 9.091, 7.54], [2.053, 8.46, 14.26], [7.959, 4.574, 10.836], [7.186, 7.162, 12.363], [6.334, 9.441, 19.838], [6.701, 8.048, 11.077], [6.244, 4.941, 6.848], [4.938, 7.596, 6.89], [1.471, 7.997, 8.535], [6.199, 8.6, 7.162], [1.042, 6.544, 6.01], [1.518, 5.007, 5.727], [0.704, 3.779, 6.446], [9.36, 3.566, 21.206], [4.791, 2.713, 21.049], [6.22, 6.453, 23.561], [9.72, 3.93, 23.371], [6.096, 4.304, 21.182], [7.97, 5.338, 23.853], [7.965, 9.217, 25.306], [4.642, 0.029, 21.746], [6.22, 3.928, 23.369], [7.695, 10.407, 21.776], [2.719, 6.452, 23.562], [6.904, 4.426, 19.317], [4.469, 5.338, 23.853], [0.968, 0.09, 23.838], [7.973, 6.778, 25.373], [0.752, 2.77, 21.318], [9.719, 1.209, 23.553], [1.216, 5.44, 21.827], [6.134, 6.416, 20.595], [7.575, 4.83, 16.651], [1.713, 7.97, 20.558], [4.467, 9.218, 25.31], [4.469, 6.777, 25.376], [4.238, 5.095, 21.809], [6.216, 9.181, 23.357], [4.468, 3.964, 25.322], [9.72, 6.455, 23.551], [4.467, 1.522, 25.367], [9.72, 9.184, 23.355], [6.22, 7.927, 24.943], [0.51, 1.116, 19.95], [9.926, 9.852, 19.461], [2.719, 9.178, 23.356], [8.903, 9.272, 17.818], [6.254, 1.033, 20.872], [1.07, -0.123, 21.611], [9.7, 4.993, 19.779], [0.968, 5.338, 23.852], [9.72, 7.926, 24.938], [0.97, 3.964, 25.324], [0.969, 1.521, 25.369], [8.189, 6.634, 14.781], [2.719, 7.927, 24.944], [2.718, 1.205, 23.551], [8.212, 7.676, 21.065], [5.334, 9.416, 18.122], [9.719, 2.671, 24.951], [6.219, 2.671, 24.949], [6.554, 2.31, 15.916], [2.996, 9.589, 20.976], [7.968, 3.964, 25.325], [4.504, 0.151, 16.687], [2.717, 3.928, 23.368], [9.394, 0.886, 14.741], [9.433, 2.276, 19.621], [4.467, 0.089, 23.837], [0.964, 6.777, 25.373], [6.219, 1.205, 23.555], [6.275, 8.274, 21.419], [2.776, 3.308, 21.302], [7.969, 1.522, 25.371], [2.768, 6.345, 21.042], [4.173, 7.938, 21.329], [8.256, 7.357, 18.201], [8.004, 5.074, 21.767], [0.968, 9.217, 25.309], [0.053, 1.46, 16.336], [7.969, 0.092, 23.838], [3.579, 9.859, 19.096], [2.641, 4.663, 19.791], [7.998, 6.131, 19.755], [2.719, 2.671, 24.947], [1.56, 0.381, 15.191], [4.068, -0.064, 12.693], [2.647, 3.224, 16.91], [5.613, 3.557, 14.337], [7.602, 3.992, 13.506], [9.743, 3.183, 17.015], [0.303, 5.717, 16.754], [3.308, 6.54, 13.938], [3.577, 1.6, 18.226], [2.423, 1.524, 12.137], [7.018, 9.276, 16.861], [0.348, 0.434, 12.344], [9.236, 2.567, 12.1], [7.384, 0.401, 15.275], [10.131, 9.231, 16.341], [0.811, 4.391, 18.211], [6.519, 6.631, 16.435], [10.159, 8.572, 21.26], [2.592, 1.554, 20.224], [8.195, 9.135, 14.004], [7.449, 2.646, 21.245], [0.806, 2.927, 15.015], [0.104, 9.506, 14.209], [4.678, 8.15, 14.796], [7.666, 2.814, 17.938], [3.467, 2.49, 14.437], [9.526, 4.78, 15.386], [5.909, 1.333, 18.872], [5.105, 5.329, 15.311], [1.153, 1.236, 18.05], [5.104, 7.525, 17.752], [2.41, 4.929, 14.862], [3.549, 9.944, 14.876]]}, "run_times": ["melt and quench of 2 cells with the learned potential PET-MAD, 64 runs (177 atoms): 2,506 to 5,642 s each on 4 vCPUs (AMD EPYC, Intel Xeon).", "r²SCAN relaxation in VASP, 128 runs (177 atoms): 2,319 to 20,330 s each on 16 vCPUs (AMD EPYC, Intel Xeon).", "HSE06 single point in VASP, 4 runs (177 atoms): 1,984 to 5,320 s each on 16 vCPUs (AMD EPYC)."]}